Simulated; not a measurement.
{"formula": "InP", "space_group": "F-43m", "property": "the optical frequencies, with the atoms that move in each", "method": {"name": "lattice dynamics at Γ, starting from the crystal as relaxed in revPBE", "program": "our DFT code", "run_in": "revPBE", "as_run": ["Our DFT code calculated the vibrations at Γ by perturbation theory in revPBE, for the relaxed crystal."], "in_general": "The harmonic frequencies at the zone centre of the primitive cell are calculated in the ground state's own method and magnetic order, for a metal or an insulator. They leave out the longitudinal shift, anharmonicity and the rest of the zone, so they can't show that a crystal is stable. Against 15 or more crystals' measurements, r²SCAN's and HSE06's highest frequency was typically 2 or 3% off, more if soft. Our DFT code gives the force constants, or VASP the forces on displaced atoms, from which our own scripts take them. The scripts impose the crystal's symmetry and the acoustic sum rule, and find the modes."}, "notes": ["Our DFT code calculated the vibrations at Γ by perturbation theory in revPBE, for the relaxed crystal."], "values": {"lowest_optical_vibration_at_Γ_in_cm⁻¹": 278, "highest_vibration_at_Γ_without_the_longitudinal_shift_in_cm⁻¹": 278}, "structure": {"cell": {"a": 6.001}, "sites": [["In", "4a", 0, 0, 0], ["P", "4c", 0.25, 0.25, 0.25]], "relaxed_in": "revPBE", "starting_structure": "a measured one from the Crystallography Open Database"}, "notes_on_the_results": {"notes": ["Optical vibrations at Γ in cm⁻¹: 278 (×3). Its kinetic energy is 79% P and 21% In. In a polar crystal these are the transverse frequencies.", "Each element's frequency in cm⁻¹, if one of its atoms moved in every primitive cell, all in step, with the other atoms held, as a root mean square over sites and directions: In 128 and P 246. The root mean square of all the frequencies at Γ, with the three acoustic ones as zero, is 196 cm⁻¹."]}, "run_times": {"this_calculation": ["Our DFT code, revPBE DFPT Γ-point phonons with their ground state (2 atoms, 9×9×9 k-mesh): 5 s on 4 vCPUs (Intel Xeon)."]}}